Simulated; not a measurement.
{"formula": "As2S3", "space_group": "P2_1/c", "property": "an insulator's gap by GW with its levels iterated, and r²SCAN's screening held", "method": {"name": "evGW₀, starting from the crystal as relaxed in r²SCAN+rVV10", "program": "VASP 6.6.1; our DFT code", "as_run": ["evGW₀, by VASP on top of our DFT code's G₀W₀, on the structure that r²SCAN+rVV10 relaxed in our DFT code, without spin–orbit coupling or phonons. The levels in G are iterated, while the orbitals and the screening stay r²SCAN's."], "by_quantity": ["band gap, least direct gap: evGW₀"], "in_general": "The quasiparticle levels are put back into the Green's function until they reproduce themselves, while the orbitals and the screening stay r²SCAN's. That suits s and p semiconductors, and fails where r²SCAN's bands are poor. Spin–orbit coupling and phonons are left out. On nine simple solids it missed measured gaps, with phonons' effect removed, by 0.1 eV on average and 0.4 at worst. Our DFT code calculates the first step and VASP the further cycles. Our own scripts extrapolate the first step in plane waves and k-points, add the cycles' change, and interpolate onto denser bands."}, "notes": ["evGW₀, by VASP on top of our DFT code's G₀W₀, on the structure that r²SCAN+rVV10 relaxed in our DFT code, without spin–orbit coupling or phonons. The levels in G are iterated, while the orbitals and the screening stay r²SCAN's."], "structure": {"cell": {"a": 4.28, "b": 9.634, "c": 12.196, "beta": 110.06}, "sites": [["As", "4e", 0.0988, 0.3074, 0.2342], ["As", "4e", 0.3759, 0.179, 0.0129], ["S", "4e", 0.0572, 0.706, 0.1224], ["S", "4e", 0.1669, 0.1027, 0.1516], ["S", "4e", 0.3868, 0.6222, 0.9006]], "relaxed_in": "r²SCAN+rVV10", "starting_structure": "a measured one from the Crystallography Open Database"}, "values": {"band_gap_by_evGW₀_in_eV": 3.13, "least_direct_gap_by_evGW₀_in_eV": 3.36}, "notes_on_the_results": {"notes": ["Band gap by evGW₀: 3.13 eV, indirect, from the zone-boundary point k = (0.5, 0, 0) to a point near k = (0.07, 0.29, −0.31). The least direct gap is 3.36 eV, at Γ. Here k is in the reciprocal axes of the conventional cell.", "Between the two edge states r²SCAN gives a gap of 2.10 eV, one step of GW from it gives 2.99 and evGW₀ gives 3.13.", "One step keeps only the share Z of the correction, 0.75 at the top and 0.78 at the bottom, and iterating the levels restores part of the rest.", "Convergence: the first step is our DFT code's, extrapolated in its k-mesh and basis, with a remainder that is fitted to higher cutoffs in small cells. What the cycles add to it is VASP's, on 4 k-points with the screening cut off at 100 eV. The numerical error is about ±0.08 eV, its largest part from the first step's extrapolations."], "on_the_method": {"caveats": ["The numerical error is about ±0.08 eV, its largest part from the first step's extrapolations."], "uncertainty_of_the_calculation": {"band gap": "0.08 eV"}}}, "run_times": {"this_calculation": ["Our DFT code, G₀W₀@r²SCAN quasiparticle energies with their ground state, 3 runs (20 atoms): from 5.5 min (2 k-points, 2,369 bands, 165 eV screening cutoff) to 12 min (12 k-points, 1,168 bands, 100 eV screening cutoff) on 16 vCPUs (Intel Xeon), summing to 23 min.", "Our DFT code, G₀W₀@r²SCAN quasiparticle energies with their ground state, 2 runs (20 atoms, 2 k-points): 4.1 min (1,168 bands, 100 eV screening cutoff) and 23 min (1,250 bands, 105 eV screening cutoff) on 4 vCPUs (Intel Xeon).", "Our DFT code, G₀W₀@r²SCAN quasiparticle energies with their ground state (20 atoms, 2 k-points, 4,592 bands, 260 eV screening cutoff): 13 min on 60 vCPUs (AMD EPYC).", "Our DFT code, r²SCAN+rVV10 single point with band energies, 2 runs (20 atoms, 20 k-points): 25 s (bands at 1 k-point) and 41 s (bands at 6 k-points) on 4 vCPUs."]}}